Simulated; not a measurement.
{"formula": "Ca2TaWO6", "space_group": "P2_1/m", "property": "orbital make-up of the electronic states", "method": {"name": "r²SCAN+U (U = 3 eV on W), with Löwdin's projections of the states", "program": "our DFT code", "known_error": "In our tests on eleven compounds of Cr to Ni, VASP's U, which acts on other orbitals than our DFT code's, gave the d states 1 to 9 points more of the valence edge, in one made the lowest empty state another band's, and moved the d states' centre up by up to 0.4 eV and the anion's p down by up to 0.6 in the five where those were compared, while another choice of orbitals often changes a share by 10 to 60% of itself."}, "notes": ["Our DFT code projects the states on free atoms' orbitals, made orthogonal by Löwdin's method, and our own script averages over energy, so counts and shares are approximate.", "A shell's centre is the mean energy of the middle 80% of its filled states, over all its element's atoms, and its marks are the means around their 10% and 90% points. Its count includes its share of the bonds, so a formally empty shell has one too.", "What a shell has below the lowest energy that is counted, as in the 2s bands of N, O and F, is left out, so its count can be short.", "Energies are from the valence-band top, and states are counted down to −12 eV. A shell may have gaps between its marks, so its centre is a mean and needn't be a level. Weight in a distant band can pull a mark far out, and the centre too.", "The U lowers the filled states of the shell that it acts on and raises the empty ones, so these figures depend on its size.", "The shares of the highest filled and the lowest empty state are means over any states that are degenerate with them. Those within 0.3 eV can differ, since a flatter band nearby can outweigh that state.", "The rest of the states lies in shells that aren't named, such as most elements' outer s, or in no orbital, as between the atoms. Most metals' empty p shells aren't projected on, so their neighbours' counts and shares take in part of that weight.", "The empty d shell of Ca is projected on for the shares, and not for the counts.", "The d shell of Ca is wide enough to take in part of the neighbours' states, so its weight in the filled states can be too high.", "These states are calculated without spin–orbit coupling, which would split Ta 5d and W 5d.", "The remaining notes are on the crystal's structure and ground state.", "The gap in r²SCAN+U may be too narrow, but a U on Mo or W can also open a gap in a crystal that is really a metal.", "The magnetic orders were compared without spin–orbit coupling, which is strong on W, and can change which is lowest.", "r²SCAN+U can choose the wrong magnetic order, or give one to a crystal that really has none."], "caution": "The crystal's structure or ground state is in some doubt; see the notes after the results.", "values": {"filled_shells": {"Ta 5d": {"electrons_per_atom": 2.4, "centre_eV": -6.21, "lower_mark_eV": -7.4, "upper_mark_eV": -3.2}, "W 5d": {"electrons_per_atom": 4.0, "centre_eV": -3.08, "lower_mark_eV": -6.7, "upper_mark_eV": -0.1}, "O 2p": {"electrons_per_atom": 5.1, "centre_eV": -4.75, "lower_mark_eV": -6.9, "upper_mark_eV": -3.1}}, "shares_within_0.3_eV_of_the_valence_band_top_percent": {"W 5d": 61, "O 2p": 30, "Ta 5d": 4, "Ca 3d": 3, "the rest": 2}, "shares_within_0.3_eV_of_the_conduction_band_bottom_percent": {"Ta 5d": 68, "O 2p": 20, "W 5d": 6, "Ca 3d": 4, "the rest": 3}, "shares_of_the_highest_filled_state_percent": {"W 5d": 61, "O 2p": 34, "Ta 5d": 2, "Ca 3d": 1, "the rest": 3}, "shares_of_the_lowest_empty_state_percent": {"Ta 5d": 73, "O 2p": 20, "Ca 3d": 5, "the rest": 2}}, "structure": {"cell": {"a": 5.49, "b": 7.862, "c": 5.686, "beta": 90.19}, "sites": [["Ca", "2e", 0.0101, 0.25, 0.5449], ["Ca", "2e", 0.4902, 0.25, 0.0602], ["Ta", "2a", 0, 0, 0], ["W", "2d", 0.5, 0, 0.5], ["O", "2e", 0.6103, 0.25, 0.4521], ["O", "2e", 0.9079, 0.25, 0.9661], ["O", "4f", 0.1888, 0.0502, 0.2867], ["O", "4f", 0.2916, 0.0475, 0.8093]], "relaxed_in": "r²SCAN+U (U = 3 eV on W)", "starting_structure": "a calculated one from the Materials Project"}, "ground_state": {"method": "r²SCAN+U", "program": "our DFT code", "energy_above_hull_meV_per_atom": 86, "magnetic_order": "antiferromagnetic"}, "notes_on_the_results": {"notes": ["The remaining notes are on the crystal's structure and ground state.", "Another structure of this formula, one from the Materials Project in space group P2_1/c, lies 21 meV per atom below the crystal.", "The lowest calculated mixture of competing phases rests on the fitted energy of W, with which that metal's compounds are usually off by 0.1 eV for each of its atoms, and seldom by over 0.3. Alloys and other metal-rich compounds of W are left out in r²SCAN+U, and one of them might lower the mixture."]}, "run_times": {"this_property": ["Our DFT code, r²SCAN+U single point with density of states, 2 runs (40 atoms, 60 k-points, 350-point k-mesh for the density of states, spin-polarised): 5.1 to 8.0 min each on 16 vCPUs (AMD EPYC).", "Of these, the runs added for the analysis of the shells (methods run: r²SCAN+U) used 82 vCPU-minutes.", "Of these, the runs added for the analysis of the band edges (methods run: r²SCAN+U) used 2.1 vCPU-hours.", "A calculation may also rest on runs that weren't added for it."]}}